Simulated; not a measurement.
{"formula": "Ag3SbSe4", "space_group": "Pmn2_1", "property": "refractive index and optical absorption", "method": {"name": "r²SCAN+rVV10 by independent particles, moved to HSE06's gap, without excitons, local fields, phonons or spin–orbit coupling", "program": "dft", "known_error": "In our tests on 54 crystals with direct gaps over 1.2 eV, it missed the refractive index measured below the gap by 3% on average, while Abbe numbers were about a quarter too high, and absorption near the edge was often only half the measured."}, "notes": ["The onsets share the error of HSE06's gap. In our tests on 80 compounds of Cu or Ag, HSE06 missed the measured gap by 0.35 eV on average, and was usually too narrow.", "The remaining notes are on the crystal's structure and ground state.", "r²SCAN+rVV10 puts Cu's and Ag's filled d levels too high, so such a compound's gap is typically 0.6 to 1.1 eV too narrow, and can close."], "caution": "The crystal's structure or ground state is in some doubt; see the notes after the results.", "values": {"refractive_index_at_long_wavelengths": 3.08, "electronic_permittivity": 9.46, "refractive_index_at_589_nm": 3.61, "refractive_index_at_589_nm_by_polarisation": {"along a": 2.98, "along b": 3.89, "along c": 3.96}, "birefringence_at_long_wavelengths": 0.081, "birefringence_at_589_nm": 0.984, "abbe_number": null, "onset_of_direct_absorption_at_1_per_μm_eV": 0.94, "onset_above_band_gap_eV": 0.06, "onset_of_direct_absorption_at_10_per_μm_eV": 1.66, "direct_absorption_at_589_nm_per_μm": 20, "efficiency_of_an_ideal_solar_cell_0.5_μm_thick_by_direct_absorption_percent": 26.4}, "structure": {"cell": {"a": 8.137, "b": 7.531, "c": 6.805}, "sites": [["Ag", "2a", 0, 0.1641, 0], ["Ag", "4b", 0.203, 0.2804, 0.3669], ["Sb", "2a", 0, 0.8039, 0.3981], ["Se", "2a", 0, 0.0964, 0.5783], ["Se", "2a", 0, 0.8192, 0.0285], ["Se", "4b", 0.2454, 0.6238, 0.5025]], "relaxed_in": "r²SCAN+rVV10", "starting_structure": "a guess, made by putting other elements into another crystal's structure, and relaxing or resizing it with learned potentials"}, "ground_state": {"method": "r²SCAN+rVV10", "program": "dft", "energy_above_hull_meV_per_atom": 46, "magnetic_order": "none"}, "notes_on_the_results": {"notes": ["Every transition is moved up by 0.53 eV, which makes the least direct gap 0.88 eV, as in HSE06. That is also its band gap.", "The transition across r²SCAN+rVV10's least direct gap, at Γ, is allowed: its Kane energy 2|p|²/m is 1.03 eV, as a mean over polarisations (3.1 along a, 0.00 along b and 0.00 along c).", "Some polarisation reaches 1 per μm at 0.88 eV, and at 1.34 eV all of them do, a spread of 0.46 eV. By axis, it is first reached at 0.88 eV along a, 1.34 eV along b and 1.23 eV along c.", "Up to 8 eV, the mean ε₂, smoothed, has peaks of 8.1 at 2.2 eV, 8.1 at 3.6 eV and 8.5 at 4.1 eV.", "Light of 589 nm lies above the direct gap, so the index there is the real part of a complex one, which we haven't tested and which can change fast with the wavelength. The mean index doesn't rise from 656 nm to 486, where it is 3.42 and 2.95, so it has no Abbe number.", "The mean indices, the absorption, its onsets and the efficiency are from n and k averaged over the three principal polarisations, whose permittivities are the eigenvalues of the complex tensor. The electronic permittivity is the mean of those eigenvalues in the static limit, and so needn't be the mean index squared. At 589 nm the three polarisations have indices of 2.98, 3.89 and 3.96, and coefficients 4πk/λ of 9.5, 23 and 27 per μm. Where the polarisations differ much, a real film or powder can be far from their mean, depending on its grains' size and orientation.", "Sunlight (AM1.5G) offers 52.1 mA/cm² above the band gap of 0.88 eV, of which a film 500 nm thick on a mirror, with no reflection at its front, absorbs 48.6. With only the radiative loss of a perfect absorber with that gap, a film's efficiency would be 26.4%. That is as uncertain as the absorption near the edge.", "The shift exceeds the gap that it corrects, so the strength of the absorption near the edge is uncertain. Local fields, which are strong in a molecule or a molecular ion, would lower the index most along its bonds, and can halve the birefringence. If p, d or f levels of Sb form a band edge, spin–orbit coupling mixes them, which can shrink the spread between polarisations.", "The remaining notes are on the crystal's structure and ground state.", "The crystal's relaxation moved far from the starting structure.", "The ground state's band edges weren't searched for again with spin–orbit coupling, so its gap with that may be too wide."]}, "run_times": {"this_property": ["HSE06 single point with band energies (16 atoms, 36 k-points, bands at 7 k-points): 1.8 min on 16 vCPUs (AMD EPYC).", "HSE06 single point (16 atoms, 36 k-points): 4.3 min on 16 vCPUs (AMD EPYC).", "r²SCAN+rVV10 single point with independent-particle optics, 2 runs (16 atoms, 96 k-points): 45 s (1 k-point for the optics, 21 empty bands) and 12 min (76 empty bands) on 16 vCPUs (AMD EPYC).", "Together these used 5.0 vCPU-hours."]}}